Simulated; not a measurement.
{"film": "phosphosilicate glass with one P to eight Si", "guest": "Sr", "charge": "+2", "method": "Plane-wave PAW DFT in our DFT code, at Γ, in fixed periodic cells with one added atom of the guest. Many starts were proposed by a learned potential, and r²SCAN found every structure here, with a cutoff of 330 eV, coarse grids and a held total spin. Energies are single points at those structures, with a free spin and the program's search for lower electronic states, in r²SCAN, r²SCAN+rVV10 and PBEsol at 570 eV, and in HSE06 and DD-PBE0 at 510 eV. (The cutoffs are smooth, and the program's warnings quote their upper ends, 10% higher.) Another method may prefer another site, spin or path than r²SCAN's. DD-PBE0 is PBE0 with 1/ε∞ of exact exchange, here 0.46. A full shell with a wide gap was tested for a magnetic state only in r²SCAN. There is no spin–orbit coupling, and no thermal or zero-point term. A cell's highest filled and lowest empty Kohn–Sham levels are given where they lie at the guest, shifted for its images, which can put them outside the gap.", "cells": "The film is modelled by 5 periodic cells, with no surface, which were chosen from 12 for a low energy and a wide gap. Each was built from chosen groups, with no dangling bond, by Wooten, Winer and Weaire's bond switching on our own rough springs, at a chosen 2.2 g/cm³, so its chemistry is assumed, and a deposited film has more defects. The learned potential PET-MAD-S 1.6 then relaxed each, with or without a brief anneal, and kept whichever of 50 or more local disturbances lowered it, and r²SCAN+rVV10 relaxed it to zero stress. This record uses 3 of them.", "check_against_measurements": "This film and charge haven't been checked. In the method's main check, which it missed, singly charged ions' barriers in SiO₂ and As₂Se₃ were about a quarter too low. Six looser comparisons were from 56% too low to 31% too high, and four disputed or doubtful measurements were missed by factors of 2 to 9.", "known_errors": "Cells' barriers scatter by a median 21% of their mean. A missed chain leaves a barrier too high, and a missed site too low. Searched twice as hard from another seed, 11 barriers under 2.8 eV moved by a mean of 7% (37% at worst). Higher ones are usually too high: 11 moved by a mean of 12% (39% at worst), mostly downwards. The RPA, at r²SCAN's structures, differed from 113 full shells' barriers by a mean of 4%, and VASP's r²SCAN from 14 barriers by 1%. In cells four times as large, 9 barriers at charge +1 moved by a mean of 1.4%, and 3 other saddles weren't found again. Real films have rarer and deeper traps, and other defects, than a few small cells do.", "film_alone": {"atoms_in_a_cell": {"Si": 32, "P": 4, "O": 74}, "density_g_per_cm3": 2.31, "r²SCAN_permittivity_at_Γ_as_a_median_of_three_cells": {"static": 4.0, "optical": 2.19}, "gap_at_Γ_eV": {"r²SCAN": 6.0, "r²SCAN+rVV10": 5.88, "PBEsol": 5.3, "HSE06": 7.1, "DD-PBE0": 10.04}}, "definitions": "A cell's barrier is the highest top on the lowest chain of hops found that takes the guest from its lowest site to a site at least 10 Å away, and counts from the lowest site. The search, in r²SCAN, pulled the guest from the low sites in many directions, ran elastic bands between some of them, converged the saddles that mattered, and relaxed to both sides of each. The other methods were run only at the first site and r²SCAN's one or two highest tops, so they can miss their own highest. It's that atom's own barrier, with no field and no other defect. The charge is the whole cell's, and the barrier has no correction for its images. The film's strain energy is that of its atoms as they stand, with the guest taken away, over the untouched film. Its lasting change compares the last site with the first, each emptied and relaxed. Two of the film's atoms count as bonded up to 0.33 Å over their covalent radii's sum, unless both are Si, Ge, B or P and they share two or more N, O or C neighbours. A bond is listed as broken or made only if their distance also changes by over 0.5 Å, and a metal's contacts with metals, Si or Ge aren't listed.", "this_charge's_mean_energy_over_the_stablest_at_mid-gap_eV": {"r²SCAN": 0.0, "HSE06": 0.0}, "mean_barrier_eV": {"r²SCAN": 1.95, "r²SCAN+rVV10": 1.97, "PBEsol": 1.83, "HSE06": 1.92, "DD-PBE0": 1.99}, "methods_spread_percent_of_r²SCAN's": 8, "methods_agree_on_the_cells'_order": true, "rates": {"about": "log₁₀ of the rate a second of such a move, from each method's mean barrier, with an assumed prefactor of 10¹³ a second, no field, and the film and the charge unchanged. An error of 0.2 eV is 1.5 powers of ten at 400 °C.", "100 °C": {"r²SCAN": -13.3, "r²SCAN+rVV10": -13.6, "PBEsol": -11.7, "HSE06": -12.9, "DD-PBE0": -13.9, "r²SCAN's_slowest_and_fastest_cells": [-18.8, -9.9]}, "400 °C": {"r²SCAN": -1.6, "r²SCAN+rVV10": -1.7, "PBEsol": -0.7, "HSE06": -1.4, "DD-PBE0": -1.9, "r²SCAN's_slowest_and_fastest_cells": [-4.6, 0.3]}}, "by_cell": {"cell 1": {"search": "84 pulls and 5 bands met 19 sites and 7 converged saddles, in 2,460 force calls, until nothing was left to try.", "barrier_eV": {"r²SCAN": 1.7, "r²SCAN+rVV10": 1.71, "PBEsol": 1.6, "HSE06": 1.7, "DD-PBE0": 1.81}, "r²SCAN": {"lowest_site": {"film's_bonds_changed": "none", "neighbours_Å": "O 2.33, O 2.63, O 2.64, O 2.75, O 2.77, O 2.83", "guest's_Bader_charge_e": 1.74, "cell's_moment_μB": 0, "film's_strain_energy_eV": 1.21, "atoms_within_3.6_Å_of_the_guest_xyz": "O 0.65 2.03 -0.93; O 2.37 -1.13 0.15; O -0.94 -2.36 0.75; O 1.93 0.67 1.83; O -1.95 -0.40 1.93; O -1.31 -1.87 -1.67; O -1.99 2.07 1.53; Si -1.45 -1.95 2.25; O -3.33 0.49 -0.16; Si -2.97 0.77 1.41; O -0.71 0.07 -3.32; Si 3.16 -0.28 1.32; Si -1.47 -3.11 -0.59"}, "highest_top": {"distance_from_the_lowest_site_Å": 5.9, "film's_bonds_changed_since_then": "none", "neighbours_Å": "O 2.54, O 2.55, O 2.63, O 2.69, O 3.02, O 3.15", "guest's_Bader_charge_e": 1.77, "cell's_moment_μB": 0, "film's_strain_energy_eV": 1.23, "atoms_within_3.6_Å_of_the_guest_xyz": "O 0.45 1.89 1.63; O 0.65 2.33 -0.81; O -1.35 -0.88 2.08; O -1.21 -2.40 0.06; O 1.25 -2.63 0.83; O -2.65 0.78 -1.51; Si -2.32 -1.84 1.16; Si 0.61 3.17 0.61; O -3.28 -0.82 0.40; Si 0.03 -3.50 0.13"}, "hops": [{"top_eV": 1.48, "neighbours_at_the_top_Å": "O 2.40, O 2.46, O 2.58, O 2.74, O 3.05", "next_site_eV": 1.04, "neighbours_there_Å": "O 2.46, O 2.49, O 2.67, O 2.84, O 2.92, O 3.08", "guest_moves_Å": 4.3, "film's_largest_move_Å": 1.1}, {"top_eV": 1.7, "neighbours_at_the_top_Å": "O 2.54, O 2.55, O 2.63, O 2.69, O 3.02, O 3.15", "next_site_eV": 0.13, "neighbours_there_Å": "O 2.35, O 2.69, O 2.75, O 2.78, O 2.79, O 2.87, O 2.98, O 3.09", "guest_moves_Å": 5.0, "film's_largest_move_Å": 1.3, "lesser_sites_passed": 1}, {"top_eV": 1.17, "neighbours_at_the_top_Å": "O 2.29, O 2.62, O 2.70, O 2.76, O 2.98, O 3.00, O 3.02", "next_site_eV": 0.62, "neighbours_there_Å": "O 2.51, O 2.56, O 2.57, O 2.70, O 2.79, O 2.87, O 3.08", "guest_moves_Å": 4.5, "film's_largest_move_Å": 0.8}], "film's_bonds_changed_at_the_end": "none", "lasting_change_in_the_film_eV": 0.0}}, "cell 2": {"search": "236 pulls and 7 bands met 40 sites and 22 converged saddles, in 6,151 force calls, of which the last 3,617 gained little or nothing.", "barrier_eV": {"r²SCAN": 1.79, "r²SCAN+rVV10": 1.82, "PBEsol": 1.69, "HSE06": 1.75, "DD-PBE0": 1.83}, "r²SCAN": {"lowest_site": {"film's_bonds_changed": "none", "neighbours_Å": "O 2.46, O 2.58, O 2.66, O 2.72, O 2.73, O 3.08, O 3.17", "guest's_Bader_charge_e": 1.75, "cell's_moment_μB": 0, "film's_strain_energy_eV": 1.2, "atoms_within_3.6_Å_of_the_guest_xyz": "O 0.98 -2.23 -0.29; O -0.20 -0.55 -2.52; O -2.10 -1.25 1.06; O 0.64 0.15 2.64; O 2.12 1.52 -0.80; O -1.35 2.77 -0.18; O 0.12 2.55 1.89; O 3.12 -0.22 0.72; O -2.97 1.19 0.92; O -2.58 0.35 -2.23; O -0.29 -2.26 2.59; Si 0.95 -1.40 3.12"}, "highest_top": {"distance_from_the_lowest_site_Å": 7.9, "film's_bonds_changed_since_then": "none", "neighbours_Å": "O 2.51, O 2.60, O 2.68, O 2.68, O 2.87, O 2.92", "guest's_Bader_charge_e": 1.76, "cell's_moment_μB": 0, "lowest_empty_level": {"over_the_film's_valence_edge_eV": 3.77, "share_on_the_guest": 0.32}, "film's_strain_energy_eV": 1.25, "atoms_within_3.6_Å_of_the_guest_xyz": "O 0.69 -0.44 -2.38; O -2.10 -1.37 0.69; O 0.64 1.01 2.39; O -1.80 0.72 1.84; O 2.31 1.31 -1.08; O 2.51 -1.19 -0.91; Si 2.26 -0.04 -2.03; P -2.31 -0.76 2.16; O -0.26 -3.18 0.72; Si -0.81 1.58 2.89; Si -1.82 -2.98 0.31"}, "hops": [{"top_eV": 1.47, "neighbours_at_the_top_Å": "O 2.35, O 2.43, O 2.47, O 2.67, O 2.89", "next_site_eV": 1.26, "neighbours_there_Å": "O 2.46, O 2.62, O 2.62, O 2.65, O 2.68, O 2.94, O 2.98", "guest_moves_Å": 3.1, "film's_largest_move_Å": 0.3}, {"top_eV": 1.48, "neighbours_at_the_top_Å": "O 2.56, O 2.57, O 2.68, O 3.10", "next_site_eV": 0.25, "neighbours_there_Å": "O 2.33, O 2.54, O 2.72, O 2.81, O 2.87, O 3.00", "guest_moves_Å": 3.9, "film's_largest_move_Å": 0.5}, {"top_eV": 1.79, "neighbours_at_the_top_Å": "O 2.51, O 2.60, O 2.68, O 2.68, O 2.87, O 2.92", "next_site_eV": 0.89, "neighbours_there_Å": "O 2.51, O 2.52, O 2.52, O 2.79, O 3.03", "guest_moves_Å": 7.1, "film's_largest_move_Å": 0.5, "lesser_sites_passed": 1}], "film's_bonds_changed_at_the_end": "none", "lasting_change_in_the_film_eV": 0.0}}, "cell 3": {"search": "199 pulls and 10 bands met 42 sites and 22 converged saddles, in 6,616 force calls, of which the last 3,778 gained little or nothing.", "barrier_eV": {"r²SCAN": 2.35, "r²SCAN+rVV10": 2.37, "PBEsol": 2.2, "HSE06": 2.31, "DD-PBE0": 2.34}, "r²SCAN": {"lowest_site": {"film's_bonds_changed": {"broken": {"Si–O": 1}, "made": {"Si–O": 1}}, "neighbours_Å": "O 2.34, O 2.37, O 2.52, O 2.62, O 2.66, O 2.70, O 3.20", "guest's_Bader_charge_e": 1.71, "cell's_moment_μB": 0, "film's_strain_energy_eV": 1.19, "atoms_within_3.6_Å_of_the_guest_xyz": "O 1.74 0.75 1.38; O -1.35 0.64 1.84; O -0.65 0.28 -2.42; O 1.37 1.61 -1.54; O 0.99 -2.47 0.18; O -1.61 -2.14 0.36; O -0.42 3.17 0.23; O 0.11 -1.02 3.04; P -1.29 -0.33 2.96; Si 0.48 1.40 -2.91; Si -0.43 -3.29 0.37; O 3.31 -0.07 -1.11; Si 2.99 1.50 -1.26; P 2.60 1.93 1.52"}, "highest_top": {"distance_from_the_lowest_site_Å": 9.8, "film's_bonds_changed_since_then": {"broken": {"Si–O": 1}, "made": {"Si–O": 1}}, "neighbours_Å": "O 2.37, O 2.45, O 2.58, O 2.61, O 2.74, O 2.96, O 3.07", "guest's_Bader_charge_e": 1.71, "cell's_moment_μB": 0, "film's_strain_energy_eV": 2.01, "atoms_within_3.6_Å_of_the_guest_xyz": "O 0.40 1.97 -1.26; O -1.48 -0.48 1.89; O 0.55 -1.93 1.62; O 1.81 -1.84 -0.42; O 1.68 0.02 -2.16; P 0.77 1.26 -2.50; O -1.16 2.11 1.73; Si -2.27 0.95 1.81; O -2.90 0.95 0.33; O -0.51 0.51 -3.04; Si -0.57 -1.56 2.73; O 1.30 2.04 2.22; Si 2.65 -1.21 -1.64; Si 1.56 -2.91 0.79"}, "hops": [{"top_eV": 1.48, "neighbours_at_the_top_Å": "O 2.26, O 2.51, O 2.52, O 2.64, O 2.95, O 3.00, O 3.10, O 3.12, O 3.16", "next_site_eV": 0.6, "neighbours_there_Å": "O 2.33, O 2.58, O 2.62, O 2.73, O 2.74, O 2.77, O 2.88, O 3.14", "guest_moves_Å": 2.1, "film's_largest_move_Å": 2.1, "lesser_sites_passed": 1}, {"top_eV": 2.15, "neighbours_at_the_top_Å": "O 2.28, O 2.54, O 2.66, O 2.68, O 2.79, O 2.95, O 2.99", "next_site_eV": 1.33, "neighbours_there_Å": "O 2.41, O 2.61, O 2.62, O 2.69, O 2.77, O 2.77, O 2.99, O 3.08", "guest_moves_Å": 4.1, "film's_largest_move_Å": 0.9, "lesser_sites_passed": 1}, {"top_eV": 2.08, "neighbours_at_the_top_Å": "O 2.46, O 2.57, O 2.67, O 2.72, O 2.80, O 2.96, O 3.14, O 3.15", "next_site_eV": 0.51, "neighbours_there_Å": "O 2.41, O 2.50, O 2.76, O 2.85, O 2.86, O 2.96, O 3.08", "guest_moves_Å": 4.1, "film's_largest_move_Å": 1.0}, {"top_eV": 1.28, "neighbours_at_the_top_Å": "O 2.34, O 2.52, O 2.53, O 3.07, O 3.08, O 3.10, O 3.17", "next_site_eV": 0.82, "neighbours_there_Å": "O 2.39, O 2.49, O 2.57, O 2.62, O 2.80, O 2.84", "guest_moves_Å": 2.7, "film's_largest_move_Å": 0.9}, {"top_eV": 2.35, "neighbours_at_the_top_Å": "O 2.37, O 2.45, O 2.58, O 2.61, O 2.74, O 2.96, O 3.07", "next_site_eV": 1.41, "neighbours_there_Å": "O 2.35, O 2.50, O 2.58, O 2.63, O 2.65, O 2.80, O 3.00", "guest_moves_Å": 3.5, "film's_largest_move_Å": 0.5}], "film's_bonds_changed_at_the_end": {"broken": {"Si–O": 1}, "made": {"Si–O": 1}}, "lasting_change_in_the_film_eV": -0.07}}}, "run_times": ["further relaxations at one charge, in r²SCAN at the searches' cutoff, in our DFT code, 3 runs (111 atoms): 764 to 1,396 s each on 8 vCPUs (AMD EPYC, Intel Xeon).", "a stretch of the search for hops, in r²SCAN at the searches' cutoff, in our DFT code, 4 runs (111 atoms): 3,253 to 7,508 s each on 16 vCPUs (AMD EPYC, AMD EPYC 9755, Intel Xeon).", "single points in r²SCAN, with the search for lower states, in our DFT code, 8 runs (110 to 111 atoms): 48 to 515 s each on 8 vCPUs (AMD EPYC, AMD EPYC 9755, Intel Xeon).", "single points in r²SCAN, then r²SCAN+rVV10, then PBEsol, with the search for lower states, in our DFT code, 6 runs (111 atoms): 127 to 504 s each on 8 vCPUs (Intel Xeon).", "single points in HSE06, then DD-PBE0, with the search for lower states, in our DFT code, 6 runs (111 atoms): 16 to 22 s each on one H100.", "relaxations of the film with the guest taken out, in r²SCAN at the searches' cutoff, in our DFT code, 3 runs (110 atoms): 120 to 663 s each on 4 vCPUs (AMD EPYC, Intel Xeon)."]}